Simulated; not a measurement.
{"formula": "Ba3LaO4", "space_group": "I4/mmm", "property": "optical response and colour of a metal", "method": {"name": "r²SCAN", "program": "dft", "known_error": "In our tests on 21 metals, its reflectance near 633 nm missed the measured one by 4 percentage points in the median, but by 19 to 28 in copper, TiN and AuAl₂, and in an earlier test by 38 in VN."}, "notes": ["The spectrum is that of independent particles, without local fields or spin–orbit coupling. The free electrons' damping isn't calculated, but taken as 0.1 eV. The transitions between bands are smeared by 0.1 eV, and their lifetimes, which would smooth peaks and dips, are left out.", "A reflectance is a flat surface's at normal incidence, and the colour is that of its mirror reflection in daylight. They and ε are means over polarisations. The film is free-standing and has that mean ε, and the sunlight is AM1.5G. The sphere is far smaller than the wavelength, and a value for a range is a mean over photon energy. The dip is the lowest clear local minimum from 390 to 750 nm, and its place is only rough.", "r²SCAN misplaces the f levels of La, so the transitions from or to them are unreliable.", "The lowest plasmon is taken as the first energy at which ε₁ rises through zero with an ε₂ under 2, or under 5 if that zero is sharp. The strongest peak of energy loss can lie far higher."], "structure": {"cell": {"a": 5.418, "c": 10.921}, "sites": [["Ba", "2a", 0, 0, 0], ["Ba", "4d", 0, 0.5, 0.25], ["La", "2b", 0, 0, 0.5], ["O", "4c", 0, 0.5, 0], ["O", "4e", 0, 0, 0.2787]], "relaxed_in": "r²SCAN", "starting_structure": "a calculated one from the Alexandria database"}, "values": {"unscreened_plasma_energy_of_free_electrons_eV": 3.27, "least_unscreened_plasma_energy_over_polarisations_eV": 2.8, "polarisation_of_plasmon_and_onset": "across c", "lowest_plasmon_eV": 1.74, "interband_onset_eV": null, "width_of_clear_window_above_plasmon_eV": 2.56, "reflectance_percent": {"450 nm": 5, "550 nm": 4, "633 nm": 1, "650 nm": 1}, "permittivity_at_633_nm": {"ε1": 1.3, "ε2": 0.4}, "dip_in_reflectance": {"wavelength_nm": 660, "reflectance_percent": 1}, "interband_ε2": {"0.5 eV": 4.0, "0.75 eV": 2.7, "1 eV": 1.6, "1.25 eV": 0.46, "1.5 eV": 0.16, "2 eV": 0.33, "3 eV": 0.08, "5 eV": 1.5}, "colour_CIELAB": {"L*": 22, "a*": -6, "b*": -7, "C*": 10}, "sunlight_absorbed_by_an_opaque_piece_percent": 58, "daylight_through_a_10_nm_film_percent": 93, "width_of_hyperbolic_range_eV": 0.0, "absorption_of_a_small_sphere_in_water_um2_per_um3": {"400 to 700 nm": 3.8, "700 to 1350 nm": 37}, "mean_interband_ε2_from_800_to_2500_nm": 1.7}, "ground_state": {"method": "r²SCAN", "program": "dft", "energy_above_hull_meV_per_atom": 69, "magnetic_order": "none"}, "notes_on_the_results": {"notes": ["The free electrons' plasma energy is 3.27 eV (3.5 across c and 2.8 along c). The plasmon is given for light polarised across c, where the crystal conducts best. With the transitions between bands, the lowest plasmon lies at 1.74 eV, where that polarisation's ε₁ rises through zero and ε₂, with the free electrons' part, is 0.26. By axis, the lowest plasmons are: 1.74 eV across c and 1.68 eV along c.", "Up to 8 eV, the mean ε₂ of the transitions between bands has local peaks of 0.69 at 2.3 eV and 5.0 at 7.3 eV. For light polarised across c, the ε₂ of the transitions between bands is already over 1 at 0.3 eV, the lowest energy that is looked at, so no onset is given. But it falls under 1 higher up. Counting only energies below 5 eV, it stays there longest from 1.11 eV, and that stretch ends at 4.30 eV. It stays under 1 from the plasmon up to 4.30 eV, which is a clear window of 2.56 eV.", "Between 0.5 and 5 eV, a small sphere of it in water absorbs with its most prominent peak at 1.33 eV, where its cross-section for each volume is 160 μm² per μm³ and ε is −3.5 + 0.72i for the polarisation that absorbs most. The sphere's plasmon needs ε₁ near −3.5 and a small ε₂."]}, "run_times": {"this_property": ["r²SCAN single point with independent-particle optics (8 atoms, 392 k-points, 196-point k-mesh for the optics, 109 bands, k·p interpolation between the k-points): 39 s on 4 vCPUs (AMD EPYC)."]}}